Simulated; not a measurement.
{"formula": "CrV3Sb2(PO4)6", "space_group": "P1", "property": "effective masses", "method": {"name": "r²SCAN+U without spin–orbit coupling or phonons, as the bare bands' conductivity masses, averaged over each edge's carriers at 300 K", "program": "The DFT code and BoltzTraP2 26.3.1"}, "notes": ["A carrier's mass is the harmonic mean over directions.", "The distance to the next band is the least at one k-point, among the states within 0.1 eV of the edge.", "A density-of-states mass is that of one band with both spins which would hold as many carriers.", "The moments are held in their order, which a real crystal may have lost at 300 K. Another order, even of nearly the same energy, can halve or double a heavy mass.", "Values are capped at 50 mₑ. A heavier mass is only rough, and the interpolation's noise can make it far too light.", "These masses can depend strongly on the U, and with the same U two codes differed by a quarter in one of our tests. Real carriers in such a crystal may hop as small polarons, which are left out.", "Coordinates of k are in the reciprocal axes of the conventional cell.", "The remaining notes are on the crystal's structure and ground state.", "In our tests on oxides, the gap in r²SCAN with a U missed measured ones by 0.5 eV on average, and was about as often too wide as too narrow.", "r²SCAN+U can choose the wrong magnetic order, or give one to a crystal that really has none.", "With a U, an order of the d orbitals can distort a crystal far more than it really does."], "caution": "Some of these results are doubtful; see the notes after them.", "structure": {"cell": {"a": 8.549, "b": 8.563, "c": 8.835, "alpha": 61.43, "beta": 89.93, "gamma": 60.08}, "sites": [["Cr", "1a", 0, 0, 0], ["V", "1a", 0.2933, 0.4115, 0.8842], ["V", "1a", 0.5025, 0.9981, 0.4993], ["V", "1a", 0.7955, 0.4113, 0.3851], ["Sb", "1a", 0.1326, 0.7327, 0.4047], ["Sb", "1a", 0.6333, 0.7327, 0.9071], ["P", "1a", 0.1127, 0.4894, 0.2011], ["P", "1a", 0.188, 0.913, 0.7019], ["P", "1a", 0.3987, 0.9113, 0.1996], ["P", "1a", 0.6154, 0.1976, 0.7032], ["P", "1a", 0.6896, 0.199, 0.2015], ["P", "1a", 0.9002, 0.4839, 0.7054], ["O", "1a", 0.0388, 0.1194, 0.5292], ["O", "1a", 0.0689, 0.5017, 0.7101], ["O", "1a", 0.0948, 0.6874, 0.1962], ["O", "1a", 0.1404, 0.511, 0.0248], ["O", "1a", 0.1673, 0.9047, 0.8761], ["O", "1a", 0.2127, 0.7222, 0.7055], ["O", "1a", 0.2159, 0.9023, 0.1987], ["O", "1a", 0.2767, 0.2942, 0.3706], ["O", "1a", 0.3515, 0.1132, 0.0276], ["O", "1a", 0.3866, 0.8883, 0.6998], ["O", "1a", 0.4301, 0.3596, 0.7103], ["O", "1a", 0.4384, 0.8987, 0.3744], ["O", "1a", 0.5334, 0.3225, 0.0298], ["O", "1a", 0.5568, 0.714, 0.2065], ["O", "1a", 0.5853, 0.0294, 0.6996], ["O", "1a", 0.6477, 0.3157, 0.5282], ["O", "1a", 0.6676, 0.0591, 0.377], ["O", "1a", 0.7262, 0.3523, 0.2088], ["O", "1a", 0.73, 0.6827, 0.7055], ["O", "1a", 0.7813, 0.053, 0.875], ["O", "1a", 0.841, 0.5121, 0.5284], ["O", "1a", 0.881, 0.0222, 0.1969], ["O", "1a", 0.9223, 0.518, 0.209], ["O", "1a", 0.9282, 0.2896, 0.8758]], "relaxed_in": "r²SCAN+U (U = 1 eV on Cr and 1 eV on V)", "starting_structure": "a calculated one from the Materials Project"}, "values": {"electron_mass_mₑ": 45, "electron_masses_by_direction_mₑ": {"at 4° from c": 18, "at 25° from b": "over 50", "at 2° from the normal to the bc plane": "over 50"}, "electron_density_of_states_mass_mₑ": 9.6, "effective_density_of_conduction_states_at_300_K_per_cm3": 7.5e+20, "conduction_bottom_at": "Γ", "distance_to_the_next_conduction_band_of_its_spin_eV": 0.24, "distance_to_the_conduction_bottom_of_the_other_spin_eV": 0.2, "hole_mass_mₑ": 15, "hole_masses_by_direction_mₑ": {"at 5° from [1−11]": 6.4, "at 5° from [11−1]": 27, "at 20° from [011]": "over 50"}, "hole_density_of_states_mass_mₑ": 6.4, "effective_density_of_valence_states_at_300_K_per_cm3": 4.1e+20, "valence_top_at": "zone-boundary point k = (0.5, 0.5, 0.5)", "distance_to_the_next_valence_band_of_its_spin_eV": 0.02, "distance_to_the_valence_top_of_the_other_spin_eV": 0.09}, "ground_state": {"method": "r²SCAN+U", "program": "dft", "energy_above_hull_meV_per_atom": 54, "magnetic_order": "ferrimagnetic", "kind_of_order_is_decided_in_this_method": false}, "notes_on_the_results": {"notes": ["Electrons, whose edge lies at Γ: 18.1 mₑ at 4° from c, 120 at 25° from b and 450 at 2° from the normal to the bc plane, with a harmonic mean of 45.4. Their density-of-states mass, that of one band with both spins which would hold as many carriers as all their valleys do, is 9.59 mₑ. At the edge's own wavevector, the next band of its spin lies 0.25 eV higher. Among the states within 0.1 eV of the edge, that vertical distance falls to about 0.24 eV. The other spin's edge lies about 0.20 eV higher.", "Holes, whose edge lies at the zone-boundary point k = (0.5, 0.5, 0.5): 6.41 mₑ at 5° from [1−11], 26.6 at 5° from [11−1] and 89 at 20° from [011], with a harmonic mean of 14.6. Their density-of-states mass, that of one band with both spins which would hold as many carriers as all their valleys do, is 6.39 mₑ. At the edge's own wavevector, the next band of its spin lies 0.16 eV lower. Among the states within 0.1 eV of the edge, that vertical distance falls to about 0.02 eV. The other spin's edge lies about 0.09 eV lower.", "The gap of these bands, 1.43 eV, is well under HSE06's, 3.03, but HSE06 can overstate the gaps of such compounds, so either may be the nearer.", "The remaining notes are on the crystal's structure and ground state.", "The crystal's relaxation began in space group R3 with 36 atoms in the primitive cell, and didn't keep that symmetry.", "The magnetic order is undecided, since the lowest states are too close to rank with confidence."], "on_the_method": {"known_error": "We have no test on magnets or on bands as narrow as its electrons' and holes', whose masses depend strongly on the functional and the U, and whose real carriers often hop as small polarons."}}, "run_times": {"this_property": ["r²SCAN+U single point with band energies, 4 runs (36 atoms, 144 k-points, spin-polarised): from 2.7 min (bands at 63 k-points) to 5.5 min (bands at 269 k-points) on 16 vCPUs (AMD EPYC), summing to 18 min.", "BoltzTraP2, band interpolation and Boltzmann transport (36 atoms, 9 bands, 292 irreducible k-points): 4 s on 4 vCPUs (Intel Xeon).", "Together these used 4.8 vCPU-hours."]}}